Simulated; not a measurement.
{"formula": "Cs2AgF4", "space_group": "Cmce", "property": "relaxed structure and ground state", "method": {"name": "r²SCAN", "program": "VASP 6.6.1", "in_general": "The crystal is relaxed with density functional theory in VASP, a plane-wave PAW code, using r²SCAN, a meta-GGA functional, with spin. DFT starts from a learned potential's guess (PET-MAD or PET-OMat) where that lies near the starting structure, and from the starting structure too where the guess goes far. A few collinear magnetic orders are tried wherever a moment survives, and the relaxation keeps the starting symmetry unless such an order lowers it. All this is at 0 K, for perfectly ordered crystals, without zero-point energy, spin–orbit coupling, a Hubbard U or long-range dispersion forces. VASP gives the energies, forces and stresses, and our own optimiser moves the atoms and the cell, with the stress corrected for the finite cutoff.", "caveats": ["An early structure has it in I4/mmm. This is the accepted orthorhombic one, with long and short Ag–F bonds in each layer."]}, "structure": {"cell": {"a": 14.311, "b": 6.449, "c": 6.448}, "sites": [["Cs", "8d", 0.3571, 0, 0], ["Ag", "4a", 0, 0, 0], ["F", "8d", 0.1491, 0, 0], ["F", "8f", 0, 0.2306, 0.2308]], "relaxed_in": "r²SCAN", "starting_structure": "a calculated one from the Materials Project", "before_relaxation": {"space_group": "Cmce", "cell": {"a": 14.291, "b": 6.435, "c": 6.434}, "sites": [["Cs", "8d", 0.3566, 0, 0], ["Ag", "4a", 0, 0, 0], ["F", "8d", 0.1494, 0, 0], ["F", "8f", 0, 0.2325, 0.2307]]}}, "values": {"volume_Å3_per_atom": 21.25, "density_g_per_cm3": 5.02, "formation_energy_eV_per_atom": -2.333, "cohesive_energy_eV_per_atom": 3.42, "band_gap_eV": 0.78, "least_direct_gap_eV": 1.32, "magnetic_order": "ferromagnetic", "net_spin_moment_μB_per_formula_unit": 1.0, "largest_atomic_spin_moment_μB": 0.56}, "notes_on_the_results": {"notes": ["Relaxed Cs₂AgF₄: space group Cmce, 14 atoms in the primitive cell, 21.25 Å³ per atom, 5.02 g/cm³", "Neighbours: Cs has 9 F (1 at 2.98, 4 at 3.07 and 4 at 3.23 Å). Ag has 6 F (2 at 2.10, 2 at 2.13 and 2 at 2.46 Å) [AgF₆ octahedron, uneven bonds]. F1 has 1 Ag at 2.13 Å and 5 Cs (1 at 2.98 and 4 at 3.23 Å). F2 has 2 Ag at 2.10 and 2.46 Å (180° apart) and 4 Cs at 3.07 Å. The shortest Cs–Ag distance is 3.82 Å.", "DFT ends in this structure both from the starting structure and from a learned potential's guess.", "Formation energy: −2.333 eV per atom, from bcc Cs (space group Im-3m), fcc Ag (space group Fm-3m) and F₂ molecules.", "Magnetism: ferromagnetic, with a net moment of 1.00 μB per formula unit (μ₀M = 0.078 T). The pairs that F bridges at over 140° are Ag–F–Ag at 4.56 Å (180°). The moments within atomic spheres, whose radii are about 0.4 of each atom's shortest bond and so grow with it, are Ag 0.56, F1 0.11, F2 0.11 μB.", "This is the lowest state found from ten collinear starts. On the structure relaxed from parallel spins, rougher runs with fewer k-points give the states these energies in meV per Ag, by the share of Ag–Ag pairs that are opposed: parallel, 0; none at 4.56 Å, none at 6.45 Å and half at 7.85 Å, +6.0; half at 4.56 Å, all at 6.45 Å and half at 7.85 Å, +6.0; none at 4.56 Å, none at 6.45 Å and all at 7.85 Å, +7.3; all at 4.56 Å, none at 6.45 Å and none at 7.85 Å, +26. With each relaxed and with the full k-points, the best other state of short period lies 12.7 meV per Ag higher. An order that turns over less often, as with two layers up and two down, or unevenly, as with one spin in four, lies closer to parallel spins, at +6.0 meV per Ag in the rougher runs, but isn't counted as the best other state. The list leaves out further states, from +8.8 up.", "Band gap (r²SCAN): 0.78 eV, from the top of the valence bands at Γ in the majority spin to the bottom of the conduction bands at the zone-boundary point k = (1, 0, 0.5) in the other. The least direct gap within one spin is 1.32 eV, at a point near k = (0, 0.2, 0.24). Here k is in the reciprocal axes of the conventional cell."]}, "run_times": {"this_calculation": ["VASP, r²SCAN single point, 9 runs (light settings): from 2.0 min (14 atoms, 36 k-points) to 18 min (28 atoms, 16 k-points, spin-polarised) on 4 vCPUs, summing to 54 min.", "VASP, r²SCAN single point, 11 runs (spin-polarised): from 5.0 min (14 atoms, 96 k-points) to 38 min (28 atoms, 36 k-points) on 16 vCPUs, summing to 2.7 h.", "VASP, r²SCAN single point (28 atoms, 64 k-points, spin-polarised): 18 min on 32 vCPUs (AMD EPYC).", "The learned potential PET-OMat, finite-difference Hessian to precondition DFT's relaxation, 3 runs: from 12 s (14 atoms) to 13 s (28 atoms) on 4 vCPUs (AMD EPYC), summing to 38 s.", "VASP, r²SCAN relaxation, 2 runs (14 atoms, spin-polarised): 3.9 min (16 k-points, 3 steps) and 17 min (36 k-points, 5 steps) on 16 vCPUs (AMD EPYC).", "VASP, r²SCAN relaxation, 2 runs (28 atoms, 18 k-points, spin-polarised): 15 min (4 steps) and 53 min (8 steps) on 32 vCPUs (AMD EPYC).", "VASP, r²SCAN single point with band energies (14 atoms, 128 k-points, bands at 169 k-points, spin-polarised): 26 min on 16 vCPUs (AMD EPYC).", "Together these used 106 vCPU-hours."]}}